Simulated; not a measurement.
{"step": "CCHCHC(O)CHC* → CHCHC* + CCHCO*", "face": "Ru(10-15)", "about": "Part of a network of reactions for the thermal atomic layer deposition of Ru on itself. The slab was cut from the crystal at rev-vdW-DF2's lattice (a = 2.711, c = 4.276 Å), and is 7.2 Å thick, with its lowest 50% of atoms held. It has narrow (0001) terraces, between steps of both close-packed sorts. In rev-vdW-DF2's tests of this slab with Cl, CO and an adatom, a finer k-mesh than the energies' moved an energy of adsorption by up to 0.01 eV (0.6%), a wider cell (where the site was the same) by 0.01 eV (0.6%), and more held layers by 0.13 eV (7.0%), where the percentages are of those energies' mean size.", "method": "Plane-wave PAW DFT in our DFT code. rev-vdW-DF2 made the structures and vibrations, from starts that learned potentials proposed, and r²SCAN+rVV10, optB88-vdW and RPBE are single points on those structures. optB88-vdW is close kin to rev-vdW-DF2, so their agreement shows little, and RPBE has no dispersion, so it binds large fragments too weakly. A star marks what is adsorbed. Each fragment is alone in its cell on a clean face, where a film that grows is crowded and rough. Energies are electronic, with no zero-point energy unless they say so. The slab is Ru80, with its lowest 40 atoms held, in a cell of 1.35 nm² by 22.5 Å, with a dipole correction. Its k-mesh is 2×2 shifted for structures and 3×3 for energies, which are extrapolated from a Gaussian smearing of 0.2 eV. Each energy had a search for lower electronic states. rev-vdW-DF2's also tested for a magnet, and the other methods have spin only where it found one. Wavenumbers are with the slab held still, so by the reduced mass the stretch of a bond to one of its atoms is too low, by up to about half where that atom is much the lighter. Reactants and products are each at their lowest found, and apart, from runs that aren't among those timed here. Atoms count as bonded within 1.22 times the sum of their covalent radii plus 0.1 Å, and hollows of different stacking aren't told apart.", "search": "The learned potential PET-MAD began 18 scans and 40 guesses with the bonds half made, and refined the lowest, which it also tried at 24 other places. Another learned potential climbed from 32 copies of the lowest tops. DFT tried 2 of the lowest paths, and a lower one may exist. Moves between sites and conformers are taken to be faster than the step. One calculator jumped between all these structures, which is the likely cause of any warning on its trajectory's energy.", "known_errors": ["Against 15 barriers of small molecules on Ru, Rh, Ir and NiAl, derived from measurements (three are those of functionals that match molecular beams, one of them RPBE), the mean absolute error was 0.41 eV (46% of the mean size) in rev-vdW-DF2, 0.50 (55%) in r²SCAN+rVV10, 0.35 (39%) in optB88-vdW and 0.16 (18%) in RPBE. On average rev-vdW-DF2 put the 7 from the gas 0.56 eV (77%) too low, the 5 splittings on the surface 0.29 eV (31%) too low and the 3 recombinations 0.28 eV (22%) too high. In rev-vdW-DF2, 29 differences between them of over 0.2 eV (0.87 on average) were 58% off, and 86% had the right sign. So rev-vdW-DF2 missed our pass mark (0.2 eV and 25%, with differences under 50% off and 85% right in sign). RPBE met it. Trends between faces are barely tested. No measured case had a halogen, a precursor or a large ligand, or was on Mo or a silicide.", "A random 162 steps were searched again on PET-MAD alone, about three times as hard and from another seed. In rev-vdW-DF2 its top was over 0.1 eV lower (about 14% of a typical barrier) in 24, and that much higher in 11. Only 10 of the lower ones were converged saddles that lead to the products, and those were at most 0.5 eV lower.", "As a test of the program alone, VASP made r²SCAN+rVV10 single points on the same structures for 1099 steps of smaller fragments without spin. Its barriers differed from our DFT code's by a mean 0.004 eV (0.6% of their mean size), and by at most 0.03."], "outcome": "The top is a saddle that was converged on DFT's forces, with a negative curvature along its mode. DFT relaxations from its two sides gave the structures before and after it. Those could stop at 0.05 eV/Å, so either may be a shelf and no true minimum.", "top_above_the_reactants_eV": {"rev-vdW-DF2": 0.52, "r²SCAN+rVV10": 0.56, "optB88-vdW": 0.58, "RPBE": 0.35, "range": "0.23 eV, 46% of their mean size (0.06 eV without RPBE)"}, "reaction_energy_eV": {"rev-vdW-DF2": -0.38, "r²SCAN+rVV10": -0.47, "optB88-vdW": -0.33, "RPBE": -0.52, "range": "0.19 eV, 45% of their mean size (0.14 eV without RPBE)", "signs": "agree"}, "rates": {"about": "By transition-state theory, at kT/h over the highest in free energy of the top and the two sides, with no tunnelling, diffusion or count of equivalent paths. Where two fragments meet, a constant is per site, and is to be multiplied by both coverages. The adsorbate's atoms vibrate harmonically on a rigid slab, with imaginary modes and those under 50 cm⁻¹ raised to that, which understates the entropy of what is loosely bound.", "°C": [200, 300, 400], "forward": {"rev-vdW-DF2_zero_point_change_to_the_top_eV": -0.09, "rev-vdW-DF2_prefactor_over_the_top_at_300_°C_per_s": "2.4e+13", "log10_rate_constant_per_s": {"rev-vdW-DF2": [8.6, 9.5, 10.2], "r²SCAN+rVV10": [8.3, 9.2, 9.9], "optB88-vdW": [8.0, 9.0, 9.8], "RPBE": [10.6, 11.1, 11.5], "range": [2.6, 2.1, 1.7], "range_without_RPBE": [0.6, 0.5, 0.4]}}, "backward": {"rev-vdW-DF2_zero_point_change_to_the_top_eV": 0.0, "rev-vdW-DF2_prefactor_over_the_top_at_300_°C_per_s": "8.5e+12", "log10_rate_constant_per_s": {"rev-vdW-DF2": [3.3, 5.0, 6.2], "r²SCAN+rVV10": [1.9, 3.9, 5.2], "optB88-vdW": [3.2, 4.9, 6.2], "RPBE": [3.7, 5.3, 6.5], "range": [1.8, 1.4, 1.3], "range_without_RPBE": [1.4, 1.1, 1.0]}}}, "in_rev-vdW-DF2": {"apart": {"CCHCHC(O)CHC*": "C to 3 Ru (×2); C to 1 Ru (×3); O to 2 Ru", "CHCHC*": "C to 3 Ru; C to 1 Ru; C to 2 Ru", "CCHCO*": "C to 3 Ru; C to 1 Ru; C to 2 Ru; O to 2 Ru"}, "along_the_path": {"before": {"eV_against_the_top_on_the_structures_mesh": -0.64, "parting_C4–C6_Å": 1.47, "bonded": "C to 3 Ru (×2); C to 1 Ru (×3); C to 2 Ru; O to 1 Ru"}, "top": {"eV_against_the_top_on_the_structures_mesh": 0.0, "parting_C4–C6_Å": 1.92, "bonded": "C to 3 Ru (×2); C to 1 Ru (×3); C to 2 Ru; O to 1 Ru"}, "after": {"eV_against_the_top_on_the_structures_mesh": -0.67, "parting_C4–C6_Å": 2.71, "bonded": "C to 3 Ru (×2); C to 1 Ru (×2); C to 2 Ru (×2)"}}, "at_the_top": {"bonds_to_the_slab_Å": {"C1–Ru(s)": [2.04, 2.04, 2.05], "C2–Ru(s)": [2.47], "C4–Ru(s)": [2.03], "C6–Ru(s)": [2.17, 2.23], "O7–Ru(s)": [2.32], "C8–Ru(s)": [2.42], "C10–Ru(s)": [1.98, 2.04, 2.05]}, "own_bonds_Å": {"C1–C2": 1.44, "C2–C4": 1.43, "C4–C6": 1.92, "C6–O7": 1.28, "C6–C8": 1.45, "C8–C10": 1.42}, "bader_charge_e": -1.56, "bader_charges_e": {"C1": -0.47, "C2": -0.08, "C4": -0.23, "C6": 0.58, "O7": -1.03, "C8": -0.08, "C10": -0.47}, "work_function_eV": {"clean": 4.87, "with_it": 4.81}, "d_band_centre_of_the_bonded_atoms_when_clean_eV": -1.45, "largest_move_of_a_slab_atom_Å": 0.19, "wavenumbers_cm-1": "439i 145 165 224 248 284 348 370 401 406 457 484 500 524 663 673 742 768 857 1017 1032 1129 1142 1186 1298 1309 1356 2988 3026 3044", "structure_Å": "C1 0.00 0.00 0.02; C2 0.78 -0.08 1.24; H3 0.48 -0.81 2.00; C4 1.76 0.91 1.56; H5 2.24 0.88 2.54; C6 1.59 2.81 1.40; O7 2.46 3.48 2.07; C8 0.29 3.37 1.07; H9 -0.16 4.10 1.75; C10 -0.43 2.82 -0.02; Ru(s) 0.19 1.46 -1.41; Ru(s) 0.47 -1.27 -1.50; Ru(s) -1.93 -0.16 -0.62; Ru(s) 2.68 -0.94 -0.07; Ru(s) 2.61 1.66 -0.13; Ru(s) 2.18 4.40 -0.04; Ru(s) -0.11 4.21 -1.50; Ru(s) -2.30 2.58 -0.64"}}, "run_times": ["a search for a fragment's poses with the learned potential PET-MAD (90 atoms): 713 s on 16 vCPUs (Intel Xeon).", "a search for a step's saddles with the learned potential PET-MAD (90 atoms): 877 s on 16 vCPUs (AMD EPYC).", "rev-vdW-DF2 search for a saddle and its ends in our DFT code, with the learned potential PET-MAD choosing the steps (90 atoms): 2,325 s on 16 vCPUs (Intel Xeon).", "rev-vdW-DF2 relaxation of a slab in our DFT code (80 atoms): 45 s on 16 vCPUs (AMD EPYC).", "rev-vdW-DF2 single point on a slab in our DFT code, with a search for lower electronic states, 3 runs (80 to 90 atoms): 29 to 685 s each on 16 vCPUs (AMD EPYC, Intel Xeon).", "r²SCAN+rVV10 single point on a slab in our DFT code, with a search for lower electronic states, 2 runs (80 to 90 atoms): 156 to 449 s each on 16 vCPUs (AMD EPYC, Intel Xeon).", "optB88-vdW single point on a slab in our DFT code, with a search for lower electronic states, 2 runs (80 to 90 atoms): 54 to 133 s each on 16 vCPUs (AMD EPYC, Intel Xeon).", "RPBE single point on a slab in our DFT code, with a search for lower electronic states, 2 runs (80 to 90 atoms): 37 to 77 s each on 16 vCPUs (AMD EPYC).", "searches for saddles and their ends with a learned potential, and not DFT (90 atoms): 21 s on one shared H100.", "rev-vdW-DF2 force constants of an adsorbate by finite differences in our DFT code, 2 runs (90 atoms): 551 to 595 s each on 16 vCPUs (AMD EPYC)."]}